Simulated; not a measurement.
{"formula": "SrPt4Bi", "space_group": "F-43m", "property": "plasma frequency and Fermi velocity", "method": {"name": "r²SCAN", "program": "The DFT code and BoltzTraP2 26.3.1", "known_error": "In our tests on 28 metals, its plasma frequencies missed the measured ones by 13% in the median and were mostly too high, most of all in the magnets Fe and FeSn, at 1.7 and 2.6 times the measured."}, "notes": ["BoltzTraP2 interpolated the bands from 413 irreducible k-points. The sums over the Fermi surface are at 300 K, without spin–orbit coupling. The plasma frequency is Drude's, unscreened. All electrons are taken to have one mean free path λ, which isn't calculated. Correlations that make electrons heavier are left out."], "caution": "The crystal's structure or ground state is in some doubt; see the notes after the results.", "values": {"plasma_frequency_eV": 3.07, "rms_fermi_velocity_1e5_m_per_s": 2.81, "resistivity_times_mean_free_path_1e-16_ohm_m2": 17.0}, "structure": {"cell": {"a": 7.755}, "sites": [["Sr", "4a", 0, 0, 0], ["Pt", "16e", 0.6248, 0.6248, 0.6248], ["Bi", "4c", 0.25, 0.25, 0.25]], "relaxed_in": "r²SCAN", "starting_structure": "a calculated one from the Alexandria database"}, "ground_state": {"method": "r²SCAN", "program": "dft", "energy_above_hull_meV_per_atom": 101, "magnetic_order": "none"}, "notes_on_the_results": {"notes": ["On their own k-mesh, these sums have 0.89 states per eV and atom at the Fermi level.", "The remaining notes are on the crystal's structure and ground state.", "Spin–orbit coupling takes the ground state's density of states at the Fermi level from 0.78 to 0.57 per eV per atom. So large a change may come from a sharp peak, and is then unreliable."]}, "run_times": {"this_property": ["r²SCAN single point with band energies, 6 runs (6 atoms, 7×7×7 k-mesh): from 8 s (bands at 35 k-points) to 49 s (bands at 320 k-points) on 4 vCPUs (Intel Xeon), summing to 3.1 min.", "r²SCAN single point with band energies (6 atoms, 7×7×7 k-mesh, bands at 413 k-points): 8 s on 16 vCPUs (AMD EPYC).", "BoltzTraP2, band interpolation and Boltzmann transport, 4 runs (6 atoms, 4 bands): from 5 s (35 irreducible k-points) to 8 s (413 irreducible k-points) on 4 vCPUs, summing to 25 s.", "Together these used 16 vCPU-minutes."]}}